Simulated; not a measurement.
{"formula": "NiCu3", "space_group": "P2/m", "property": "electric field gradients and quadrupole couplings", "method": {"name": "r²SCAN", "program": "our DFT code", "known_error": "In our tests on 74 crystals, 83 quadrupole couplings of various elements lay typically 10% from the measured ones, and within 25% four times in five, though small ones can be far off."}, "notes": ["The gradients are for atoms at rest. Vzz is the tensor's principal value of largest size. A coupling is the size of eQVzz/h, for the isotope's tabulated quadrupole moment Q (Stone, IAEA, INDC(NDS)-0833, 2021). A site's number counts its element's sites in the structure's order.", "The gradient at Ni is less sure than the known error says. In our repeats of gradients over 0.3 × 10²¹ V/m² that passed our other checks, our DFT code's and VASP's sizes differed by over a quarter at 17 of 48 sites of Ni and 12 of 44 of Ir, against 4% of all others."], "caution": "Some of these results are doubtful; see the notes after them.", "values": {"sites": {"Ni": {"Vzz_1e21_V_per_m2": 0.48, "asymmetry": 0.78, "isotope": "61Ni", "quadrupole_coupling_size_MHz": 1.89, "highest_NQR_line_MHz": 1.03}, "Cu1": {"Vzz_1e21_V_per_m2": -0.95, "asymmetry": 0.03, "Vzz_axis": "at 35° to its shortest bond (to Ni)", "isotope": "63Cu", "quadrupole_coupling_size_MHz": 5.03, "highest_NQR_line_MHz": 2.52}, "Cu2": {"Vzz_1e21_V_per_m2": -0.51, "asymmetry": 0.34, "Vzz_axis": "along b", "isotope": "63Cu", "quadrupole_coupling_size_MHz": 2.7, "highest_NQR_line_MHz": 1.38}}}, "structure": {"cell": {"a": 2.441, "b": 4.059, "c": 4.548, "beta": 97.2}, "sites": [["Ni", "1a", 0, 0, 0], ["Cu", "1g", 0.5, 0, 0.5], ["Cu", "2n", 0.2536, 0.5, 0.7525]], "relaxed_in": "r²SCAN", "starting_structure": "a calculated one from the Alexandria database"}, "ground_state": {"method": "r²SCAN", "program": "our DFT code", "energy_above_hull_meV_per_atom": 68, "magnetic_order": "none"}, "notes_on_the_results": {"notes": ["By Löwdin's projections, Cu1's d orbitals hold 9.78 electrons, and dxy + dx²−y² − (dxz + dyz)/2 − dz² is +0.01, with z along the axis of Vzz; Cu2's d orbitals hold 9.79 electrons, and dxy + dx²−y² − (dxz + dyz)/2 − dz² is +0.01, with z along the axis of Vzz. These counts move charge from anions to cations, so they compare only between sites with like neighbours, and to about 0.03 electron. A positive imbalance makes Vzz more positive, but uneven p orbitals, which aren't counted, often outweigh it.", "At Ni, a coarser mesh of k-points may change the gradient by up to a quarter, or by 0.04 × 10²¹ V/m² where it is small.", "The remaining notes are on the crystal's structure and ground state.", "Another structure of this formula, one built by analogy with a form of PdCu₃, in space group P4/mmm, lies 43 meV per atom below the crystal."]}, "run_times": {"this_property": ["Our DFT code, r²SCAN single point with electric field gradients, 2 runs (4 atoms): 28 s (8,736 k-points) and 68 s (23,256 k-points) on 16 vCPUs (AMD EPYC).", "Our DFT code, r²SCAN single point (4 atoms, 4,840 k-points): 21 s on 16 vCPUs (AMD EPYC).", "Together these used 31 vCPU-minutes."]}}